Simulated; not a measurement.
{"series": "Capture at the (+1/0) level of W on a group-IV site, in several hosts", "what_changes": "the host", "about": "These values are gathered from the members' own records, and the series may have further members that aren't given here. A pair of members is compared in the methods that have both. The methods disagree on it if two put it in opposite orders, each by more than any stated margin, and it's otherwise too close to tell if one is within that margin. Signs are counted likewise. A percentage is null where the mean size is within the margin. Agreement between methods doesn't show that they're right.", "quantities": [{"quantity": "the level above the valence band, in eV", "methods_and_checks": ["DFT, in supercells of 120 to 224 sites, with the screened hybrid HSE06, r²SCAN with 1/ε∞ of exact exchange (DD-r²SCAN), the middle-range hybrid HISS and plain r²SCAN. Each has its own band edges and its own curves, along the line between the two charges' minima. A small v is a vacancy. HSE06's levels passed their lab check, missing 55 measured ones, mostly in Si, Ge and GaN, by 0.13 eV on average (10% of the gap), while HISS's and r²SCAN's failed it. HSE06's differences within a host missed by 0.14 eV, nearly their own mean size, its only three in oxides were about 0.4 eV too shallow, and no gate oxide or silicon nitride was checked."], "members": [{"member": "W_Si in 3C-SiC", "HISS": 1.97, "r²SCAN": 1.38}, {"member": "W_Si in 4H-SiC", "note": "It lies on the quasi-cubic site of Si.", "HSE06": 1.69, "DD-r²SCAN": 1.75, "HISS": 1.89}, {"member": "W_C in diamond", "HSE06": 1.26, "DD-r²SCAN": 1.28, "HISS": 1.57, "r²SCAN": 0.74}]}, {"quantity": "the mean of the two charges' relaxation energies, in eV", "methods_and_checks": ["DFT, in supercells of 120 to 224 sites, with the screened hybrid HSE06, r²SCAN with 1/ε∞ of exact exchange (DD-r²SCAN), the middle-range hybrid HISS and plain r²SCAN. Each has its own band edges and its own curves, along the line between the two charges' minima. A small v is a vacancy. These missed their lab check: 20 in HSE06, mostly in GaN, were too large by 0.17 eV on average (53% of their mean), as an offset and not a factor, though changes within a host were good to 28%."], "members": [{"member": "W_Si in 3C-SiC", "HSE06": 0.31, "DD-r²SCAN": 0.32, "HISS": 0.35, "r²SCAN": 0.28}, {"member": "W_Si in 4H-SiC", "note": "It lies on the quasi-cubic site of Si.", "HSE06": 0.33, "DD-r²SCAN": 0.33, "HISS": 0.36, "r²SCAN": 0.3}, {"member": "W_C in diamond", "HSE06": 0.08, "DD-r²SCAN": 0.07, "HISS": 0.07, "r²SCAN": 0.07}], "agreement": {"margin": 0.03, "all methods": {"on_each_member's_sign": {"agree": 3, "disagree": 0}, "on_each_pair's_order": {"agree": 2, "disagree": 0, "too_close_to_tell": 1}}, "DD-r²SCAN against HSE06": {"on_each_member's_sign": {"agree": 3, "disagree": 0}, "on_each_pair's_order": {"agree": 2, "disagree": 0, "too_close_to_tell": 1}, "mean_difference": 0.0, "mean_absolute_difference_as_percent_of_the_mean_size": 2.8, "mean_absolute_difference_in_changes_between_members_as_percent_of_their_mean_size": 8.0}, "HISS against HSE06": {"on_each_member's_sign": {"agree": 3, "disagree": 0}, "on_each_pair's_order": {"agree": 2, "disagree": 0, "too_close_to_tell": 1}, "mean_difference": 0.02, "mean_absolute_difference_as_percent_of_the_mean_size": 11.1, "mean_absolute_difference_in_changes_between_members_as_percent_of_their_mean_size": 20.0}, "r²SCAN against HSE06": {"on_each_member's_sign": {"agree": 3, "disagree": 0}, "on_each_pair's_order": {"agree": 2, "disagree": 0, "too_close_to_tell": 1}, "mean_difference": -0.0233, "mean_absolute_difference_as_percent_of_the_mean_size": 9.7, "mean_absolute_difference_in_changes_between_members_as_percent_of_their_mean_size": 8.0}}}, {"quantity": "the classical barrier to capturing an electron, in eV, where the level is in the gap and the curves give one under 2.5", "methods_and_checks": ["DFT, in supercells of 120 to 224 sites, with the screened hybrid HSE06, r²SCAN with 1/ε∞ of exact exchange (DD-r²SCAN), the middle-range hybrid HISS and plain r²SCAN. Each has its own band edges and its own curves, along the line between the two charges' minima. A small v is a vacancy. These missed their lab check: half of 16 in HSE06 were 0.12 to 2.3 eV where the measured activation energy is under 0.09, so a high one doesn't show that the real capture is slow."], "members": [{"member": "W_Si in 3C-SiC", "note": "r²SCAN's rests on an extended curve.", "HSE06": 0.02, "r²SCAN": 0.0}, {"member": "W_Si in 4H-SiC", "note": "It lies on the quasi-cubic site of Si."}, {"member": "W_C in diamond", "note": "HSE06's is over 2.5."}]}, {"quantity": "the classical barrier to capturing a hole, in eV, where the level is in the gap and the curves give one under 2.5", "methods_and_checks": ["DFT, in supercells of 120 to 224 sites, with the screened hybrid HSE06, r²SCAN with 1/ε∞ of exact exchange (DD-r²SCAN), the middle-range hybrid HISS and plain r²SCAN. Each has its own band edges and its own curves, along the line between the two charges' minima. A small v is a vacancy. These missed their lab check: half of 16 in HSE06 were 0.12 to 2.3 eV where the measured activation energy is under 0.09, so a high one doesn't show that the real capture is slow."], "members": [{"member": "W_Si in 3C-SiC", "note": "HSE06's and r²SCAN's rest on an extended curve."}, {"member": "W_Si in 4H-SiC", "note": "It lies on the quasi-cubic site of Si. HSE06's, DD-r²SCAN's, HISS's and r²SCAN's rest on an extended curve."}, {"member": "W_C in diamond", "note": "HSE06's is over 2.5. r²SCAN's rests on an extended curve."}]}]}